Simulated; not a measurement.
{"formula": "NaBaP3O9·3H2O", "space_group": "P-1", "property": "Bader charges", "method": {"name": "r²SCAN, with Bader's analysis of the density", "program": "our DFT code", "known_error": "In our tests on over 100 crystals, our DFT code's and VASP's mean charges of an element differed by 0.01 e in the median, and by about 0.3 e at most, in perchlorates, where our DFT code's match a calculation with all the electrons."}, "notes": ["Sites are numbered by element in the order of the structure's list, and are given only where an element's atoms differ by 0.05 e or more.", "A Bader charge is not an oxidation state: in a salt it's usually smaller, and in an alloy it also counts how the atoms share the space.", "Our own script averages the atoms' charges, and gives any maximum of the density on a bond between two like atoms of a non-metal or metalloid to those atoms.", "The remaining notes are on the crystal's structure and ground state.", "The gap in r²SCAN is typically 20 to 30% too narrow, by our tests."], "structure": {"cell": {"a": 7.011, "b": 8.984, "c": 9.997, "alpha": 63.15, "beta": 83.9, "gamma": 75.66}, "sites": [["Na", "2i", 0.2077, 0.3706, 0.1281], ["Ba", "2i", 0.0452, 0.2412, 0.8018], ["H", "2i", 0.2107, 0.3336, 0.4665], ["H", "2i", 0.2921, 0.9723, 0.3459], ["H", "2i", 0.2738, 1.0149, 0.1358], ["H", "2i", 0.3258, 0.9124, 0.0387], ["H", "2i", 0.3962, 0.3586, 0.5156], ["H", "2i", 0.4841, 0.036, 0.2701], ["P", "2i", 0.1489, 0.6969, 0.5845], ["P", "2i", 0.2135, 0.7753, 0.8237], ["P", "2i", 0.456, 0.4738, 0.8023], ["O", "2i", 0.0043, 0.4029, 0.3364], ["O", "2i", 0.0675, 0.6907, 0.9335], ["O", "2i", 0.1455, 0.7923, 0.419], ["O", "2i", 0.1527, 0.8259, 0.6546], ["O", "2i", 0.2189, 0.9817, 0.0691], ["O", "2i", 0.2654, 0.927, 0.8206], ["O", "2i", 0.2908, 0.2991, 0.5542], ["O", "2i", 0.3276, 0.577, 0.2077], ["O", "2i", 0.3407, 0.0671, 0.2664], ["O", "2i", 0.3384, 0.3476, 0.9003], ["O", "2i", 0.3666, 0.5712, 0.633], ["O", "2i", 0.4176, 0.6336, 0.8445]], "relaxed_in": "r²SCAN", "starting_structure": "a measured one from the Crystallography Open Database"}, "values": {"mean_charges_e": {"Na": 0.91, "Ba": 1.73, "H": 0.62, "P": 3.85, "O": -1.49}, "charges_of_unlike_sites_e": {"O1": -1.56, "O2": -1.57, "O3": -1.54, "O4": -1.6, "O5": -1.26, "O6": -1.55, "O7": -1.24, "O8": -1.56, "O9": -1.25, "O10": -1.56, "O11": -1.61, "O12": -1.61}, "mean_basin_volumes_Å3": {"Na": 8.7, "Ba": 24.1, "H": 2.2, "P": 3.0, "O": 17.5}}, "ground_state": {"method": "r²SCAN", "program": "our DFT code", "energy_above_hull_meV_per_atom": 35, "magnetic_order": "none"}, "notes_on_the_results": {"notes": ["The basins leave out 3% of the cell, where the density is under 0.001 electrons per bohr³."]}, "run_times": {"this_property": ["Our DFT code, r²SCAN single point with Bader charges (46 atoms, 80 k-points): 44 s on 16 vCPUs (AMD EPYC)."]}}